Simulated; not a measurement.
{"formula": "Zn3In2S6", "space_group": "P3m1", "property": "the band gap in LAK, TASK, mTASK or HLE17, semilocal stand-ins for a hybrid", "method": {"name": "a meta-GGA made for gaps, starting from the crystal as relaxed in r²SCAN+rVV10", "program": "VASP 6.6.1", "settings": {"functional": "LAK"}, "run_in": "LAK", "in_general": "Each meta-GGA is self-consistent on the ground state's structure and magnetic order, without spin–orbit coupling. In our tests against measured gaps, mean errors for s–p semiconductors and wide-gap insulators were: TASK +0.1 and −0.5 eV, mTASK +0.4 and +0.5, LAK −0.2 and −2.4, HLE17 −0.3 and −1.7, and r²SCAN −0.6 and −2.5. All were low for oxides with empty d shells, and TASK averaged −0.7 in oxides and fluorides. VASP gives the levels, and our own scripts find the band edges. Any check in GPAW calls Libxc through a wrapper of our own for LAK and HLE17, and makes some of its PAW files afresh."}, "values": {"band_gap_in_LAK_in_eV": 0.48, "excess_of_the_least_direct_gap_over_the_band_gap_in_LAK_in_eV": 0}, "structure": {"cell": {"a": 3.859, "c": 18.157}, "sites": [["Zn", "1a", 0, 0, 0], ["Zn", "1a", 0, 0, 0.4221], ["Zn", "1b", "1/3", "2/3", 0.5892], ["In", "1b", "1/3", "2/3", 0.1845], ["In", "1c", "2/3", "1/3", 0.7957], ["S", "1a", 0, 0, 0.2401], ["S", "1a", 0, 0, 0.556], ["S", "1a", 0, 0, 0.8764], ["S", "1b", "1/3", "2/3", 0.0461], ["S", "1b", "1/3", "2/3", 0.3847], ["S", "1b", "1/3", "2/3", 0.7232]], "relaxed_in": "r²SCAN+rVV10", "starting_structure": "a calculated one from the Materials Project"}, "notes_on_the_results": {"notes": ["Band gap in LAK, by VASP, on the structure that r²SCAN+rVV10 gave: 0.48 eV, direct, at Γ.", "Band gap in r²SCAN+rVV10 itself, by our DFT code in the ground state: 0.32 eV, direct, at Γ."]}, "run_times": {"this_calculation": ["VASP, LAK ground state and band-edge search (11 atoms, 144 k-points): 5.6 min on 16 vCPUs (Intel Xeon)."]}}